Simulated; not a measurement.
{"formula": "Rb3Fe2S4", "space_group": "Pnma", "property": "Bader charges", "method": {"name": "r²SCAN+rVV10, with Bader's analysis of the density", "program": "our DFT code", "known_error": "In our tests on over 100 crystals, our DFT code's and VASP's mean charges of an element differed by 0.01 e in the median, and by about 0.3 e at most, in perchlorates, where our DFT code's match a calculation with all the electrons."}, "notes": ["Sites are numbered by element in the order of the structure's list, and are given only where an element's atoms differ by 0.05 e or more.", "A Bader charge is not an oxidation state: in a salt it's usually smaller, and in an alloy it also counts how the atoms share the space.", "Our own script averages the atoms' charges, and gives any maximum of the density on a bond between two like atoms of a non-metal or metalloid to those atoms.", "The remaining notes are on the crystal's structure and ground state.", "Without a U, the gap in r²SCAN+rVV10 of a compound with moments on an open d shell can be several times too narrow.", "r²SCAN+rVV10 can choose the wrong magnetic order, or give one to a crystal that really has none."], "structure": {"cell": {"a": 7.357, "b": 10.992, "c": 11.912}, "sites": [["Rb", "4c", 0.0815, 0.25, 0.2291], ["Rb", "8d", 0.0666, 0.0707, 0.8624], ["Fe", "8d", 0.0517, 0.1234, 0.5309], ["S", "4c", 0.2811, 0.25, 0.4698], ["S", "4c", 0.4148, 0.25, 0.8449], ["S", "8d", 0.1488, 0.555, 0.6076]], "relaxed_in": "r²SCAN+rVV10", "starting_structure": "a calculated one from the Materials Project"}, "values": {"mean_charges_e": {"Rb": 0.81, "Fe": 1.09, "S": -1.15}, "charges_of_unlike_sites_e": {"S1": -1.16, "S2": -1.09, "S3": -1.18}, "mean_basin_volumes_Å3": {"Rb": 27.3, "Fe": 12.4, "S": 33.5}}, "ground_state": {"method": "r²SCAN+rVV10", "program": "our DFT code", "energy_above_hull_meV_per_atom": 0, "magnetic_order": "antiferromagnetic"}, "run_times": {"this_property": ["Our DFT code, r²SCAN+rVV10 single point with Bader charges (36 atoms, 54 k-points, spin-polarised): 2.2 min on 16 vCPUs (AMD EPYC)."]}}